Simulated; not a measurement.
{"formula": "C7H13N3O3", "space_group": "P2_1", "property": "relaxed structure and formation energy", "method": {"name": "r²SCAN+rVV10", "program": "dft", "known_error": "On molecular and organic crystals with hydrogen in our tests, none with a Hubbard U, it put 14 formation energies 0.1 eV per atom below their measured enthalpies, and made volumes 5% too small, on average. Its competing phases and elements may have used any of our builds. Put on one zero, their energies agreed within 0.13 meV per atom in nine of ten, but about one magnetic run in fifty ended in another state."}, "notes": ["The hull is built from a list of measured and predicted phases of these elements, in the same method. Most of those were relaxed by a learned potential and then loosely by DFT, which in a few left the potential's cell as it was.", "The formation energy leaves out zero-point energy, which matters with so much hydrogen, and in our tests those of compounds rich in N–H bonds lay 0.06 to 0.19 eV per atom below their measured enthalpies.", "The cohesive energy is relative to free atoms, and not to free molecules.", "An organic compound can lie far above the hull and still keep, since its bonds change only over high barriers.", "The groups are judged by their atoms' distances, and leave out bonds to metals.", "A label such as C1 counts that element's sites, in the structure's order.", "The formation energy is relative to graphite, H₂ molecules, O₂ molecules and N₂ molecules.", "Our list of phases has no other structure of this formula, so none was compared.", "In a crystal of molecules, the gap in r²SCAN+rVV10 was typically 35 to 45% narrower than by G₀W₀ in our tests."], "structure": {"cell": {"a": 7.976, "b": 6.527, "c": 8.411, "beta": 97.59}, "sites": [["C", "2a", 0.0519, 0, 0.2853], ["C", "2a", 0.0646, 0.5355, 0.4623], ["C", "2a", 0.137, 0.4557, 0.9672], ["C", "2a", 0.1748, 0.9467, 0.0428], ["C", "2a", 0.2548, 0.491, 0.7142], ["C", "2a", 0.2751, 0.4655, 0.88], ["C", "2a", 0.4424, 0.9949, 0.704], ["H", "2a", 0.0623, 0.0927, 0.5742], ["H", "2a", 0.0794, 0.3893, 0.403], ["H", "2a", 0.1323, 0.911, 0.9179], ["H", "2a", 0.1576, 0.643, 0.4278], ["H", "2a", 0.2466, 0.0892, 0.0516], ["H", "2a", 0.2538, 0.8238, 0.0992], ["H", "2a", 0.3187, 0.3633, 0.2463], ["H", "2a", 0.3375, -0.0103, 0.6071], ["H", "2a", 0.3897, 0.3868, 0.4432], ["H", "2a", 0.3991, 0.9516, 0.8167], ["H", "2a", 0.4018, 0.4535, 0.9431], ["H", "2a", 0.5056, 0.6495, 0.2865], ["H", "2a", 0.5296, 0.7015, 0.6632], ["O", "2a", 0.1461, 0.4362, 0.1162], ["O", "2a", 0.1963, 0.0161, 0.3568], ["O", "2a", 0.374, 0.4983, 0.6292], ["N", "2a", 0.0244, 0.9677, 0.1225], ["N", "2a", 0.0892, 0.5117, 0.6362], ["N", "2a", 0.4252, 0.35, 0.3322]], "relaxed_in": "r²SCAN+rVV10", "before_relaxation": {"source": "a measured one from the Crystallography Open Database", "space_group": "P2_1", "cell": {"a": 8.063, "b": 6.972, "c": 8.423, "beta": 98.68}, "sites": [["C", "2a", 0.0453, 0, 0.2893], ["C", "2a", 0.0561, 0.5539, 0.4588], ["C", "2a", 0.1447, 0.4322, 0.9582], ["C", "2a", 0.163, 0.9464, 0.0474], ["C", "2a", 0.2556, 0.4871, 0.704], ["C", "2a", 0.2778, 0.4471, 0.8689], ["C", "2a", 0.4487, 0.976, 0.7115], ["H", "2a", 0.0735, 0.1001, 0.5712], ["H", "2a", 0.0739, 0.4274, 0.3901], ["H", "2a", 0.1255, 0.8609, 0.944], ["H", "2a", 0.1461, 0.6618, 0.437], ["H", "2a", 0.2033, 0.0871, 0.0123], ["H", "2a", 0.2637, 0.8765, 0.127], ["H", "2a", 0.3479, 0.2899, 0.2407], ["H", "2a", 0.3554, 0.0058, 0.6089], ["H", "2a", 0.3777, 0.3645, 0.4261], ["H", "2a", 0.3918, 0.9185, 0.8082], ["H", "2a", 0.4016, 0.4261, 0.9306], ["H", "2a", 0.4791, 0.6037, 0.2508], ["H", "2a", 0.4992, 0.7037, 0.6305], ["O", "2a", 0.1585, 0.3994, 0.1059], ["O", "2a", 0.1904, 0.0235, 0.3602], ["O", "2a", 0.3699, 0.501, 0.62], ["N", "2a", 0.0152, 0.9598, 0.1282], ["N", "2a", 0.0909, 0.5126, 0.6306], ["N", "2a", 0.4362, 0.3243, 0.3344]]}}, "values": {"formation_energy_eV_per_atom": -0.398, "energy_above_hull_meV_per_atom": 120, "cohesive_energy_eV_per_atom": 4.52, "band_gap_eV": 4.37, "gap_is_direct": true, "least_direct_gap_eV": 4.37, "density_g_per_cm3": 1.43, "volume_Å3_per_atom": 8.35, "magnetic_order": "none", "covalent_groups_of_non_metals_per_formula_unit": {"C6H7N2O3": 1, "CH6N": 1}, "dimensions_of_bonding": 0, "is_polar": true, "nearest_neighbours_Å": {"H–N": 1.03, "C–H": 1.08, "C–O": 1.23, "C–N": 1.37}, "neighbours": {"C1": "1 O at 1.23 Å and 2 N at 1.37 and 1.38 Å", "C2, C4 and C7": "3 H at 1.08 to 1.09 Å and 1 N at 1.46 to 1.48 Å", "C3 and C5": "1 O at 1.25 to 1.26 Å, 1 C at 1.39 to 1.40 Å and 1 N at 1.40 to 1.41 Å", "C6": "1 H at 1.08 Å and 2 C at 1.39 and 1.40 Å (C–C–C 122°)", "H1, H2, H3, H4, H5, H6, H8, H10, H11 and H12": "1 C at 1.08 to 1.09 Å", "H7 and H9": "1 N at 1.04 Å, facing 1 O at 1.71 to 1.75 Å (N–H···O 164 to 168°)", "H13": "1 N at 1.03 Å, facing 1 O at 1.81 Å (N–H···O 157°)", "O1, O2 and O3": "1 C at 1.23 to 1.26 Å", "N1 and N2": "3 C at 1.37 to 1.46 Å", "N3": "3 H (1 at 1.03 and 2 at 1.04 Å) and 1 C at 1.48 Å"}, "lowest_mixture_of_other_formulas": [{"formula": "NH3·H2O", "space_group": "Pbca", "share_of_atoms": 0.538, "formation_energy_eV_per_atom": -0.675}, {"formula": "C", "share_of_atoms": 0.25}, {"formula": "NH4CH2O2N", "space_group": "Ibam", "share_of_atoms": 0.211, "formation_energy_eV_per_atom": -0.731, "structure_is_from": "the Materials Project"}], "energy_above_that_mixture_meV_per_atom": 120}, "measured": ["Measured at 298 K: a = 8.063 Å, b = 6.972 Å, c = 8.423 Å and β = 98.68° (Braga et al., New Journal of Chemistry, 2007; COD 7052197). The relaxed volume is 7.3% smaller. In the measured cell, the relaxed fractional coordinates put every atom but H within 0.25 Å of its measured place, and every H within 0.52 Å. A measured place of H is often rough, above all where it was found with X-rays, which hardly see H and put it too near the atom that it is bonded to."], "notes_on_the_results": {"notes": ["DFT reaches this structure both by itself and after a learned potential has taken the relaxation's first steps. No distortion of lower symmetry was looked for, except any that an order of spins or orbitals brings, so the crystal may be unstable against one.", "Its volume ends 7% smaller and its cell's b ends 6% shorter than in the measured structure from which it began. The calculation leaves out thermal and zero-point expansion.", "The strongest bonds, judged by their lengths, form separate C₆H₇O₃N₂ and CH₃NH₃ groups, and the shortest contact between those is H–O at 1.71 Å. Between atoms other than H it is O–N at 2.74 Å.", "No moments survive from a start with parallel spins.", "The band gap is direct, at a point near k = (0.13, 0, 0.2). The valence bands are as high at the zone-boundary point k = (0, 0, 0.5), to within 0.01 eV. The conduction bands are as low at the zone-boundary point k = (0.5, 0, −0.5), to within 0.01 eV. Here k is in the reciprocal axes of the conventional cell."]}, "run_times": {"relaxation_and_ground_state": ["The learned potential PET-MAD, first guess at the structure, which DFT may not use (52 atoms): 27 s on 4 vCPUs (Intel Xeon).", "r²SCAN+rVV10 single point, 2 runs (52 atoms, 24 k-points, spin-polarised): 15 to 17 s each on 16 vCPUs (AMD EPYC).", "r²SCAN+rVV10 relaxation, 4 runs (52 atoms): from 16 s (18 k-points, 5 steps) to 35 s (24 k-points, 13 steps) on 16 vCPUs, summing to 93 s.", "r²SCAN+rVV10 single point with band energies, 2 runs (52 atoms, 24 k-points): 19 s (bands at 35 k-points) and 24 s (bands at 74 k-points) on 16 vCPUs (AMD EPYC).", "Together these used 47 vCPU-minutes."]}}